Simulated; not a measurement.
{"formula": "Rb2ZnH4", "space_group": "Pnma", "property": "point defect", "of": {"defect": "Fe on Zn's site"}, "method": {"name": "r²SCAN supercell at one k-point, searched from several starting structures in PBEsol, corrected for its size, and set against HSE06's band edges", "program": "VASP 6.6.1, with our DFT code for the band edges and the permittivity, and pydefect 0.10.1 for the correction", "known_error": "Twenty-nine levels of Ti to Cu, nearly all in tetrahedral semiconductors, were 0.2 eV from measured ones on average, but both in gaps of over 3.5 eV were 0.8 too high; formation energies were 0.5 eV off for Schottky and Frenkel pairs, nearly all in halides, and a like calculation of neutral oxygen vacancies was 0.8 eV off."}, "notes": ["Charges from +4 to −2 were calculated, in a supercell of 56 atoms whose images lie 10.1 Å apart. There, at one mean-value k-point, away from Γ, VASP relaxed 38 defect structures with PBEsol, and then, with r²SCAN, the best at each charge that the defect held. A relaxation stops, often at its first step in the second functional, once it is predicted to gain under 4 meV more in the first or 8 meV in the second, and that gain is counted. One that runs out of steps may have up to 50 meV left. The size correction (after Kumagai and Oba) uses a static permittivity of 6.5 to 7.2 by axis.", "An electron that might trap itself beside it wasn't sought. Only the nearest neighbours are listed, so longer bonds may be left out.", "The remaining notes are on the crystal's structure and ground state.", "The gap in r²SCAN is typically 20 to 30% too narrow, by our tests."], "caution": "Some of these results are doubtful; see the notes after them.", "values": {"stable_charges": null, "transition_levels": null, "formation_energy_with_fermi_level_at_valence_band_top_eV": null, "formation_energy_with_fermi_level_in_mid_gap_eV": null}, "structure": {"cell": {"a": 8.142, "b": 5.997, "c": 10.55}, "sites": [["Rb", "4c", 0.0172, 0.25, 0.185], ["Rb", "4c", 0.3407, 0.25, 0.9045], ["Zn", "4c", 0.2578, 0.25, 0.5825], ["H", "4c", 0.1949, 0.25, 0.4337], ["H", "4c", 0.459, 0.25, 0.5937], ["H", "8d", 0.1835, 0.0261, 0.652]], "relaxed_in": "r²SCAN", "starting_structure": "a calculated one from the Materials Project"}, "ground_state": {"method": "r²SCAN", "program": "our DFT code", "energy_above_hull_meV_per_atom": 0, "magnetic_order": "none"}, "notes_on_the_results": {"notes": ["The band edges are HSE06's, by our DFT code, 5.2 eV apart. Aligned by the mean electrostatic potential, HSE06's valence-band top lies 0.47 eV below r²SCAN's, and its conduction-band bottom 0.14 eV above r²SCAN's, whose gap is 4.58 eV with the supercell's settings. Unless it is said below, a deep level stays put while those edges move, so its depth changes by that edge's shift.", "The defect's levels aren't settled, since at a charge of +2 and +1 the whole cell rearranged. Started from the same rearrangement, the perfect supercell gains nothing that matters in PBEsol, so the rearrangement is the defect's own, and reaches too far for this cell.", "The study goes on without counting those runs of the defect, so none of the numbers below is settled. As the Fermi level rises through the gap, the defect's charge goes from +4 to +1, then 0, then −1. (+4/+1) lies 1.29 eV above the valence-band top and 3.90 eV below the conduction-band bottom. It takes more than one electron at once (negative U), and there the charge +3 lies 0.25 eV higher and +2 lies 0.34 eV higher. (+1/0) lies 1.54 eV above the valence-band top and 3.65 eV below the conduction-band bottom. (0/−1) lies 3.86 eV above the valence-band top and 1.33 eV below the conduction-band bottom.", "At a charge of 0, with four unpaired electrons and 96% of the atoms' spin on one Fe, it has 4 H at 1.69 Å, where Zn had 4 H at 1.65 Å. At a charge of −1, with three unpaired electrons and 92% of the atoms' spin on one Fe, it has 4 H at 1.72 Å, where Zn had 4 H at 1.65 Å. At a charge of +1, with three unpaired electrons and 96% of the atoms' spin on one Fe, it has 4 H at 1.54 to 1.63 Å, where Zn had 4 H at 1.65 Å, and 3 H atoms have moved 0.8 to 1.0 Å off their sites. At a charge of +4, it has 8 H at 1.48 to 1.54 Å, where Zn had 4 H at 1.65 Å, and lies 0.5 Å off the site, and 3 H atoms have moved 4.0 to 4.3 Å towards the defect's site.", "Formation energy, not settled: 1.70 eV with the Fermi level in mid-gap (−3.72 eV at the valence-band top and 0.37 eV at the conduction-band bottom), with chemical potentials, counted from the elements at 0 K, of 0.00 eV for Fe and −0.09 eV for Zn, in equilibrium with elemental Fe, elemental Rb and solid RbZn₁₃ from the Materials Project. By these energies the crystal can't form from H₂ at 1000 K and 1 bar (−0.71 eV for H), so the growth that needs the least of that gas is taken, whether or not it is the best. Where the energy is below zero, the defect would form until it had moved the Fermi level.", "At a charge of +4 the defect can capture an electron from the conduction-band bottom, which frees 3.65 eV. Its luminescence isn't settled, since its levels aren't, so these numbers are only for information. The atoms then move, by 4.1 amu^½ Å in mass-weighted distance, and give 0.66 eV to phonons, so the emission peaks at 2.99 eV. Of that relaxation, 0.44 eV is the correction for the cell's size, mostly for the ions' polarisation beyond it. The motion and its forces are only those within the cell. By the forces that set off that motion, the phonons' mean energy is 68 meV, and so the Huang–Rhys factor is 9.7. That makes the band 0.50 eV wide at half its height in the cold, and 0.53 eV at 300 K. The two states' parabolas cross 3.4 eV up, which is the classical barrier to capture without light. Any error in HSE06's gap passes into these energies. This capture is at the level (+4/+3), 1.54 eV above the valence-band top and 3.65 eV below the conduction-band bottom. That isn't among the levels above, since the state at a charge of +3 misses being stable by 0.25 eV where it comes nearest. In that state, with one unpaired electron and 66% of the atoms' spin on one Zn, one Fe and two Rb, it has 8 H at 1.48 to 1.56 Å, where Zn had 4 H at 1.65 Å, and lies 0.4 Å off the site, and 3 H atoms have moved 4.1 to 4.3 Å towards the defect's site.", "At a charge of +4, +3, +2, +1 and 0 at least one starting structure didn't settle, or rearranged the whole cell, and is left out. Where Fe has a partly filled d or f shell, its levels are less sure, since r²SCAN misplaces such a shell. The spin isn't settled, since with five unpaired electrons the charge of +1 lies only about 0.14 eV higher than with three.", "These further numbers aren't settled. States at a charge of +2 and +1 aren't counted, since the whole cell rearranged. If they are counted, then by r²SCAN's own states, at +4, +3, +2, +1, 0, −1 and −2, the uncounted state at a charge of +2 misses being stable by 0.20 eV, and the uncounted state at a charge of +1 misses being stable by 0.14 eV."]}, "run_times": {"this_property": ["Our DFT code, r²SCAN single point (28 atoms, 24 k-points): 13 s on 4 vCPUs (AMD EPYC).", "Our DFT code, HSE06 single point with band energies (28 atoms, 18 k-points, bands at 4 k-points): 2.6 min on 16 vCPUs (AMD EPYC).", "Our DFT code, r²SCAN single point with band energies (28 atoms, 54 k-points, bands at 4 k-points): 7 s on 16 vCPUs (AMD EPYC).", "Our DFT code, r²SCAN DFPT Γ-point phonons, permittivity and Born charges with their ground state (28 atoms, 24 k-points, further k-points of its own for the field's response): 58 s on 16 vCPUs (AMD EPYC).", "pydefect, finite-size charge corrections, 47 runs: 2 to 4 s each on 4 vCPUs, summing to 2.1 min.", "Its runs, timed or not, include those on the perfect crystal, and any on an element, but not those behind its hull of competing phases."]}}